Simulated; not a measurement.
{"formula": "SrIr2O6", "space_group": "P-31m", "property": "effective masses", "method": {"name": "r²SCAN without spin–orbit coupling or phonons, as the bare bands' conductivity masses, averaged over each edge's carriers at 300 K", "program": "The DFT code and BoltzTraP2 26.3.1"}, "notes": ["A carrier's mass is the harmonic mean over directions.", "The distance to the next band is the least at one k-point, among the states within 0.1 eV of the edge.", "The masses are averaged over magnetic domains.", "The moments are held in their order, which a real crystal may have lost at 300 K. Another order, even of nearly the same energy, can halve or double a heavy mass.", "The remaining notes are on the crystal's structure and ground state.", "The ground state's two gaps alone don't show whether spin–orbit coupling has inverted the bands.", "With spin–orbit coupling a gap in r²SCAN is usually too narrow, unless the bands are inverted, so it needn't be nearer the real one than the gap without.", "The magnetic orders were compared without spin–orbit coupling, which is strong on Ir, and can change which is lowest.", "r²SCAN can choose the wrong magnetic order, or give one to a crystal that really has none."], "caution": "Some of these results are doubtful; see the notes after them.", "structure": {"cell": {"a": 5.246, "c": 5.305}, "sites": [["Sr", "1a", 0, 0, 0], ["Ir", "2d", "1/3", "2/3", 0.5], ["O", "6k", 0.3708, 0, 0.3025]], "relaxed_in": "r²SCAN", "starting_structure": "a calculated one, made by putting other elements into a structure from the Materials Project or the Crystallography Open Database and relaxing it with the learned potential PET-OMat"}, "values": {"electron_mass_mₑ": 3.1, "electron_masses_by_direction_mₑ": {"in the ab plane": 2.8, "along c": 3.9}, "electron_density_of_states_mass_mₑ": 5.8, "effective_density_of_conduction_states_at_300_K_per_cm3": 3.5e+20, "distance_to_the_next_conduction_band_of_its_spin_eV": 0.0, "hole_mass_mₑ": 3.6, "hole_masses_by_direction_mₑ": {"in the ab plane": 2.8, "along c": 9.8}, "hole_density_of_states_mass_mₑ": 7.0, "effective_density_of_valence_states_at_300_K_per_cm3": 4.6e+20, "distance_to_the_next_valence_band_of_its_spin_eV": 0.0}, "ground_state": {"method": "r²SCAN", "program": "dft", "energy_above_hull_meV_per_atom": 13, "magnetic_order": "antiferromagnetic", "kind_of_order_is_decided_in_this_method": false}, "notes_on_the_results": {"notes": ["Spin–orbit coupling, which is left out, takes much of r²SCAN's gap, so the real masses may be far from these, and even several times lighter.", "The gap of these bands, 0.32 eV, is well under HSE06's, 1.35, but HSE06 can overstate the gaps of such compounds, so either may be the nearer.", "The real crystal may be a metal, without these band edges.", "The magnetic cell is twice as large as the crystal's primitive cell. That folds the bands, so the next band can be the same one, brought from another wavevector.", "The remaining notes are on the crystal's structure and ground state.", "The magnetic order is undecided, since the states that were compared may fill their orbitals differently.", "In its magnetic order, a distortion strains the crystal by up to 1.7% and shifts atoms by up to 0.04 Å, which is averaged out in the structure that is given.", "Without a U, the gap in r²SCAN of a compound with moments on an open d shell can be several times too narrow.", "By the formula's charges, its Ir has four 5d electrons, and in an octahedron spin–orbit coupling usually leaves such an ion with no moment (J = 0). So the real crystal may well have no moments on Ir, and no order of them. In our tests K₂OsBr₆ and Ba₂YIrO₆ kept their moments even with the coupling, though both are really non-magnetic (Warzanowski et al., doi:10.1103/PhysRevB.108.125120, 2023; and Hammerath et al., arXiv:1707.06027, 2017)."], "on_the_method": {"known_error": "We have no test on magnets or on bands as narrow as its electrons' and holes', whose masses depend strongly on the functional, and whose real carriers often hop as small polarons."}}, "run_times": {"this_property": ["r²SCAN single point with band energies, 6 runs (18 atoms, 150 k-points, spin-polarised): from 15 s (bands at 2 k-points) to 84 s (bands at 320 k-points) on 16 vCPUs, summing to 4.8 min.", "BoltzTraP2, band interpolation and Boltzmann transport (18 atoms, 16 bands, 563 irreducible k-points): 9 s on 4 vCPUs (AMD EPYC).", "Together these used 78 vCPU-minutes."]}}